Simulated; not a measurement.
{"formula": "La3ZnIn", "space_group": "Cmcm", "property": "electric field gradients and quadrupole couplings", "method": {"name": "r²SCAN", "program": "dft", "known_error": "In our tests on 74 crystals, none a known magnet or with a U, 83 quadrupole couplings lay typically 10% from the measured ones, but small ones can be far off, and in four salts with nearly degenerate d orbitals Fe's Mössbauer splittings were mostly 1.6 to 3 times too large."}, "notes": ["The gradients are for atoms at rest. Vzz is the tensor's principal value of largest size. A coupling is the size of eQVzz/h, for the isotope's tabulated quadrupole moment Q (Stone, IAEA, INDC(NDS)-0833, 2021). A site's number counts its element's sites in the structure's order.", "Spin–orbit coupling is left out, which can move the gradients at and beside In. In our tests it moved some heavy elements' by next to nothing, and Bi's in Bi₂Se₃ by over half.", "At La1, La2, La3 and Zn, a coarser mesh of k-points may change the gradient by up to a quarter, or by 0.04 × 10²¹ V/m² where it is small.", "The gradients are those of the magnetic state, whose order, uneven filling of the orbitals or slight distortion can give a site a gradient or an asymmetry that the structure's symmetry forbids. Where it makes a site's atoms differ, the largest is given. An NQR line leaves out the hyperfine field of that order, which would split it.", "The remaining notes are on the crystal's structure and ground state.", "r²SCAN can give a metal moments that are too large, or that the real one lacks, and can choose the wrong order."], "caution": "The crystal's structure or ground state is in some doubt; see the notes after the results.", "structure": {"cell": {"a": 5.567, "b": 20.016, "c": 5.562}, "sites": [["La", "4c", 0, 0.0636, 0.25], ["La", "4c", 0, 0.2494, 0.25], ["La", "4c", 0, 0.4349, 0.25], ["Zn", "4c", 0, 0.651, 0.25], ["In", "4c", 0, 0.8446, 0.25]], "relaxed_in": "r²SCAN", "starting_structure": "a calculated one from the Alexandria database"}, "values": {"sites": {"La1": {"Vzz_1e21_V_per_m2": 5.39, "asymmetry": 0.5, "isotope": "139La", "quadrupole_coupling_size_MHz": 26.9, "highest_NQR_line_MHz": 5.61}, "La2": {"Vzz_1e21_V_per_m2": 5.23, "asymmetry": 0.0, "isotope": "139La", "quadrupole_coupling_size_MHz": 26.1, "highest_NQR_line_MHz": 5.58}, "La3": {"Vzz_1e21_V_per_m2": 4.4, "asymmetry": 0.68, "isotope": "139La", "quadrupole_coupling_size_MHz": 21.9, "highest_NQR_line_MHz": 4.47}, "Zn": {"Vzz_1e21_V_per_m2": -0.92, "asymmetry": 0.04, "isotope": "67Zn", "quadrupole_coupling_size_MHz": 2.73, "highest_NQR_line_MHz": 0.818}, "In": {"Vzz_1e21_V_per_m2": -1.24, "asymmetry": 0.2, "Vzz_axis": "along b", "isotope": "115In", "quadrupole_coupling_size_MHz": 23.2, "highest_NQR_line_MHz": 3.85}}}, "ground_state": {"method": "r²SCAN", "program": "dft", "energy_above_hull_meV_per_atom": 49, "magnetic_order": "ferromagnetic", "kind_of_order_is_decided_in_this_method": false}, "notes_on_the_results": {"notes": ["By Löwdin's projections, In's p orbital along the axis of Vzz holds 0.84 electrons, and the two across it 0.81 each on average. These counts move charge from anions to cations, so they compare only between sites with like neighbours, and to about 0.03 electron. In our tests an imbalance of under 0.2 electron followed the gradient poorly.", "The remaining notes are on the crystal's structure and ground state.", "The magnetic order is undecided, since the lowest states are too close to rank with confidence."]}, "run_times": {"this_property": ["r²SCAN single point with electric field gradients, 2 runs (10 atoms, spin-polarised): 1.8 min (720 k-points) and 2.6 min (1,350 k-points) on 16 vCPUs (AMD EPYC).", "r²SCAN single point (10 atoms, 320 k-points, spin-polarised): 73 s on 16 vCPUs (AMD EPYC).", "Together these used 89 vCPU-minutes."]}}